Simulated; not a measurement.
{"formula": "LaOs4Sb12", "space_group": "Im-3", "property": "sound speeds, the Debye temperature, and rough estimates of the thermal conductivity", "method": {"name": "Christoffel's equation for sound, starting from the crystal as relaxed in r²SCAN", "program": "dft", "run_in": "r²SCAN", "by_quantity": ["Debye temperature, longitudinal speed of sound, transverse speed of sound: r²SCAN, from the elastic constants"], "in_general": "The elastic constants, from strained cells in the ground state's own method, give the speeds and the Debye temperature. Cahill's model gives the conductivity of a glass, and Slack's formula a rough one for the crystal, with no scattering calculated and the anharmonicity guessed from Poisson's ratio. In our test on 51 measured crystals, with r²SCAN's elastic constants, Slack's was typically off by a factor of 2.6, either way. The ground state's own program gives the stresses. Our own scripts fit the elastic constants to them, and apply the published formulas."}, "structure": {"cell": {"a": 9.367}, "sites": [["La", "2a", 0, 0, 0], ["Os", "8c", 0.25, 0.25, 0.25], ["Sb", "24g", 0, 0.1571, 0.3404]], "relaxed_in": "r²SCAN", "starting_structure": "a calculated one from the Materials Project"}, "values": {"longitudinal_sound_speed_of_a_polycrystal_in_km/s": 4.5, "shear_sound_speed_of_a_polycrystal_in_km/s": 2.55, "Debye_mean_of_the_sound_speeds_in_km/s": 2.81, "highest_sound_speed_in_any_direction_in_km/s": 4.86, "lowest_sound_speed_in_any_direction_in_km/s": 2.28, "acoustic_impedance_of_a_polycrystal_in_MRayl": 42.9, "Debye_temperature_from_the_elastic_constants_in_K": 290, "least_lattice_thermal_conductivity_at_300_K_by_Cahill's_model_in_W/(m_K)": 0.6, "lattice_thermal_conductivity_at_300_K_by_Slack's_formula_in_W/(m_K)": null}, "notes_on_the_results": {"notes": ["Sound, from the elastic constants by the DFT code's r²SCAN: in a polycrystal 4.50 km/s lengthwise and 2.55 in shear, from a bulk modulus of 110 GPa, a shear modulus of 62.0 GPa and a density of 9.54 g/cm³. Its acoustic impedance is 42.9 MRayl.", "The three waves' speeds in km/s are 4.86, 2.28 and 2.28 along a. Over all directions they range from 2.28 to 4.86.", "Debye temperature: 290 K, from a mean speed of 2.81 km/s, which is over the single crystal's directions and weights the slowest waves most.", "Cahill's model gives 0.60 W/(m K) at 300 K for the conductivity that its lattice would have as a glass, which is roughly the least that it could have.", "In r²SCAN it is a metal, whose electrons carry and scatter heat, so Slack's estimate is left out."]}, "run_times": {"this_calculation": ["r²SCAN relaxation in a fixed cell for the elastic constants, 2 runs (17 atoms, 9×9×9 k-mesh, 5 steps): 5.3 to 11 min each on 16 vCPUs."]}}